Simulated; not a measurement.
{"formula": "Bi2Ti4O11", "space_group": "C2/c", "property": "orbital make-up of the electronic states", "method": {"name": "r²SCAN, with Löwdin's projections of the states", "program": "our DFT code", "known_error": "In our tests on 61 crystals, our DFT code and VASP agreed within 0.05 eV on a centre and 1 point on a share nine times in ten, but another choice of orbitals often changes a share by 10 to 60% of itself, and typically moves a centre by 0.1 eV, or by 0.3 for an early metal's d and 0.7 for a metal's p."}, "notes": ["Our DFT code projects the states on free atoms' orbitals, made orthogonal by Löwdin's method, and our own script averages over energy, so counts and shares are approximate.", "A shell's centre is the mean energy of the middle 80% of its filled states, over all its element's atoms, and its marks are the means around their 10% and 90% points. Its count includes its share of the bonds, so a formally empty shell has one too.", "What a shell has below the lowest energy that is counted, as in the 2s bands of N, O and F, is left out, so its count can be short.", "Energies are from the valence-band top, and states are counted down to −12 eV, or −17 for Bi 6s. A shell may have gaps between its marks, so its centre is a mean and needn't be a level. Weight in a distant band can pull a mark far out, and the centre too.", "The shares of the highest filled and the lowest empty state are means over any states that are degenerate with them. Those within 0.3 eV can differ, since a flatter band nearby can outweigh that state.", "The rest of the states lies in shells that aren't named, such as most elements' outer s, or in no orbital, as between the atoms. Most metals' empty p shells aren't projected on, so their neighbours' counts and shares take in part of that weight.", "These states are calculated without spin–orbit coupling, which would split Bi 6p."], "structure": {"cell": {"a": 14.671, "b": 3.805, "c": 15.003, "beta": 93}, "sites": [["Bi", "8f", 0.1788, 0.1714, 0.3198], ["Ti", "8f", 0.0522, 0.2506, 0.6403], ["Ti", "8f", 0.1464, 0.2601, 0.017], ["O", "4e", 0, 0.7722, 0.25], ["O", "8f", 0.054, 0.2497, 0.9253], ["O", "8f", 0.0786, 0.2519, 0.1285], ["O", "8f", 0.1376, 0.2469, 0.5345], ["O", "8f", 0.1839, 0.259, 0.7228], ["O", "8f", 0.2309, 0.2333, 0.9172]], "relaxed_in": "r²SCAN", "starting_structure": "a measured one from the Crystallography Open Database"}, "values": {"filled_shells": {"Bi 6s": {"electrons_per_atom": 1.7, "centre_eV": -8.13, "lower_mark_eV": -9.7, "upper_mark_eV": -1.2}, "Bi 6p": {"electrons_per_atom": 1.3, "centre_eV": -3.38, "lower_mark_eV": -4.9, "upper_mark_eV": -1.0}, "Ti 3d": {"electrons_per_atom": 1.9, "centre_eV": -3.42, "lower_mark_eV": -4.7, "upper_mark_eV": -1.6}, "O 2p": {"electrons_per_atom": 4.9, "centre_eV": -2.53, "lower_mark_eV": -4.5, "upper_mark_eV": -0.8}}, "shares_within_0.3_eV_of_the_valence_band_top_percent": {"O 2p": 90, "Bi 6s": 5, "Bi 6p": 3, "Ti 3d": 1, "the rest": 1}, "shares_within_0.3_eV_of_the_conduction_band_bottom_percent": {"Ti 3d": 92, "O 2p": 5, "Bi 6p": 2, "the rest": 1}, "shares_of_the_highest_filled_state_percent": {"O 2p": 90, "Bi 6s": 6, "Bi 6p": 3, "Ti 3d": 1, "the rest": 1}, "shares_of_the_lowest_empty_state_percent": {"Ti 3d": 95, "O 2p": 3, "Bi 6p": 2}}, "ground_state": {"method": "r²SCAN", "program": "our DFT code", "energy_above_hull_meV_per_atom": 0, "magnetic_order": "none"}, "notes_on_the_results": {"notes": ["The remaining notes are on the crystal's structure and ground state.", "Without spin–orbit coupling, a wide gap in r²SCAN of an oxide of Bi is typically within about 10% of the measured edge of absorption."]}, "run_times": {"this_property": ["Our DFT code, r²SCAN single point with density of states (34 atoms, 147 k-points, 900-point k-mesh for the density of states): 85 s on 16 vCPUs (AMD EPYC)."]}}